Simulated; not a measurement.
{"material": "amorphous Al₅₂Ti₂₆Zr₁₃Bi₉ oxide", "family": "optical oxide films and glasses", "design": {"base": "Al", "second": "Ti", "second_percent": 26, "third": "Zr", "third_percent": 13, "fourth": "Bi", "fourth_percent": 9}, "nominal_atomic_percent": {"Al": 19.29, "Bi": 3.34, "O": 62.89, "Ti": 9.65, "Zr": 4.82}, "method": "One cell of this glass, which learned potentials quenched from the melt and DFT then relaxed. One cell's values scatter about the glass's. Springs kept the hot anions from pairing. So fast a quench leaves more disorder than a real glass has, and the composition may really crystallise or unmix. VASP then calculated the cells in r²SCAN+rVV10 at one k-point, without spin. A learned potential proposes how the ions follow a strain or a field, and directions in which it slides are pinned. That can leave one cell's modulus a fifth too high. The moduli are Voigt's averages, an upper bound. Neighbours are counted within 1.32 times the cation's usual distance to its three nearest anions, and their means are over the cations. The mean bond length averages each kind of bond's median. The formation energy is from the elements' crystals and molecules, with no correction. The electrons' responses are plain r²SCAN's. The spectrum is of independent electrons on a finer mesh, with the empty bands raised by HSE06's shift. Tauc's line is fitted where α is 30,000 to 200,000 per cm, and no gap is given where it ends well below the cells' lowest transitions. The index is at 633 nm, from ε∞ in a finite field, with that spectrum's dispersion.", "check_against_measurements": {"summary": "Against measurements on dense films and bulk glasses of oxides and oxynitrides, this method's mean error, and its root-mean-square error in a change, were: density 1% low and 5% (45 cases); Young's modulus 18% low and 21% (29 cases); index 1% high and 3% (34 cases); dielectric constant κ 3% low and 37% (76 cases); Tauc gap 13% low and 23% (31 cases, and 1 with no value). Over amorphous materials of all sorts, they were 1% high and 2% for 50 bond lengths, and 1% high and 13% for 53 coordination numbers. No formation energy or thermal conductivity was compared.", "properties": {"density": {"bar": "met", "least_change_taken_as_resolved": "12%"}, "Young's modulus": {"bar": "missed, with an error in a change of 21% (23% among films), against a bar of 11% and 64% for predicting no change", "least_change_taken_as_resolved": "26%"}, "refractive index": {"bar": "missed, with an error in a change of 4.1% among films, against a bar of 3.5% and 19% for predicting no change", "least_change_taken_as_resolved": "7%"}, "dielectric constant κ": {"bar": "missed, with an error in a change of 37% (45% among films), against a bar of 15% and 90% for predicting no change", "least_change_taken_as_resolved": "57%"}, "Tauc gap": {"bar": "missed, with an error in a change of 23%, against a bar of 9% and 39% for predicting no change", "least_change_taken_as_resolved": "26%"}, "mean bond length": {"bar": "missed, with an error in a change of 2.7% among films, against a bar of 2% and 22% for predicting no change", "least_change_taken_as_resolved": "4%"}, "mean coordination number": {"bar": "missed, with an error in a change of 13% (15% among films), against a bar of 10% and 69% for predicting no change", "least_change_taken_as_resolved": "17%"}}}, "atoms_in_the_cell": {"Al": 19, "Bi": 3, "O": 61, "Ti": 9, "Zr": 5}, "density_g_per_cm3": 4.383, "youngs_modulus_gpa": 130.911, "mean_coordination": 5.278, "mean_bond_length_angstrom": 1.942, "formation_energy_ev_per_atom": -3.173, "bulk_modulus_gpa": 115.196, "shear_modulus_gpa": 49.943, "failures": [], "structure_from_the_learned_potential": {"cubic_cell_side_angstrom": 10.459, "positions_angstrom": {"Al": [[10.021, 2.22, 7.501], [1.909, 6.155, 10.382], [5.343, 1.911, 1.467], [8.065, 6.714, 5.964], [0.471, 7.782, 8.148], [2.659, 5.612, 7.575], [2.876, 5.383, 4.53], [1.644, 3.656, 1.974], [5.095, 5.021, 2.922], [5.084, 10.207, 6.403], [7.672, 6.911, 2.595], [2.49, 0.238, 2.472], [6.763, 9.368, 1.349], [3.701, 2.534, 3.341], [4.39, 8.274, 3.562], [0.402, 6.014, 2.735], [9.818, 9.735, 6.386], [2.956, 9.142, 10.121], [1.587, 8.586, 4.256]], "Bi": [[9.236, 5.198, 9.364], [10.36, 9.245, 1.477], [10.314, 1.652, 3.803]], "O": [[0.426, 6.84, 9.701], [10.391, 3.703, 2.548], [1.162, 6.414, 7.182], [8.271, 9.01, 2.557], [0.131, 2.849, 5.795], [10.234, 4.01, 7.971], [3.703, 2.184, 5.033], [5.119, 1.387, 7.481], [8.101, 3.162, 0.681], [2.641, 2.229, 7.956], [4.962, 9.113, 0.245], [8.808, 0.271, 5.152], [2.718, 4.512, 6.178], [7.628, 9.642, 10.067], [9.695, 1.721, 9.232], [6.808, 5.309, 2.589], [1.812, 8.929, 8.612], [2.2, 2.982, 0.429], [3.151, 4.293, 3.067], [6.565, 0.738, 1.081], [5.802, 9.194, 2.925], [6.089, 3.058, 5.975], [3.499, 0.107, 9.176], [4.79, 5.36, 4.68], [9.681, 9.079, 8.111], [0.45, 0.652, 7.074], [4.989, 5.424, 10.332], [8.016, 2.598, 3.79], [2.042, 9.91, 0.951], [0.62, 8.735, 5.716], [1.108, 5.413, 4.254], [8.169, 8.545, 6.232], [6.363, 7.165, 9.235], [6.829, 7.53, 1.176], [5.302, 3.232, 2.625], [3.125, 7.187, 4.701], [3.306, 10.191, 6.438], [2.514, 4.946, 9.196], [0.791, 7.692, 2.921], [8.234, 2.244, 6.948], [4.741, 3.91, 8.06], [7.179, 4.459, 8.581], [6.202, 0.457, 5.181], [4.14, 6.549, 7.523], [9.535, 0.86, 1.47], [1.944, 2.046, 2.911], [6.033, 9.539, 7.794], [7.396, 7.224, 4.312], [8.983, 5.383, 5.352], [4.068, 1.088, 2.324], [7.065, 1.642, 9.116], [3.14, 7.399, 0.007], [4.753, 2.255, 10.284], [0.814, 10.15, 3.256], [8.878, 6.666, 7.84], [3.065, 9.391, 3.556], [5.261, 8.549, 5.323], [9.172, 6.028, 2.241], [1.413, 5.383, 1.397], [6.49, 6.32, 6.718], [4.567, 6.77, 2.38]], "Ti": [[8.523, 1.43, 0.049], [4.954, 6.787, 5.873], [5.692, 5.613, 8.603], [7.375, 1.904, 5.327], [2.194, 0.125, 7.722], [3.263, 3.126, 9.521], [5.081, 7.137, 0.557], [3.985, 2.769, 6.642], [6.599, 2.842, 7.849]], "Zr": [[5.538, 0.302, 9.452], [7.716, 8.492, 8.388], [7.318, 9.292, 4.386], [0.226, 4.82, 6.025], [8.362, 4.014, 2.397]]}}, "structure_relaxed_by_dft": {"cubic_cell_side_angstrom": 10.439, "positions_angstrom": {"Al": [[10.01, 2.212, 7.486], [1.903, 6.14, 10.366], [5.347, 1.919, 1.458], [8.034, 6.683, 5.953], [0.475, 7.764, 8.142], [2.642, 5.595, 7.564], [2.865, 5.369, 4.529], [1.64, 3.643, 1.976], [5.084, 5.027, 2.921], [5.075, 10.202, 6.389], [7.67, 6.927, 2.588], [2.494, 0.241, 2.46], [6.761, 9.355, 1.343], [3.702, 2.527, 3.329], [4.401, 8.27, 3.544], [0.401, 5.987, 2.732], [9.809, 9.707, 6.37], [2.975, 9.132, 10.097], [1.61, 8.551, 4.248]], "Bi": [[9.204, 5.181, 9.366], [10.356, 9.202, 1.474], [10.287, 1.625, 3.776]], "O": [[0.415, 6.831, 9.701], [10.366, 3.708, 2.55], [1.15, 6.4, 7.174], [8.273, 8.949, 2.556], [0.127, 2.842, 5.781], [10.228, 3.994, 7.969], [3.697, 2.172, 5.021], [5.112, 1.393, 7.469], [8.098, 3.165, 0.671], [2.622, 2.232, 7.929], [4.935, 9.102, 0.234], [8.799, 0.266, 5.15], [2.713, 4.498, 6.172], [7.622, 9.615, 10.052], [9.691, 1.704, 9.216], [6.794, 5.32, 2.582], [1.824, 8.904, 8.597], [2.187, 2.961, 0.43], [3.142, 4.28, 3.068], [6.563, 0.742, 1.074], [5.809, 9.191, 2.917], [6.079, 3.07, 5.959], [3.492, 0.126, 9.149], [4.779, 5.35, 4.681], [9.663, 9.053, 8.096], [0.449, 0.644, 7.064], [4.967, 5.402, 10.314], [7.995, 2.576, 3.77], [2.041, 9.903, 0.933], [0.627, 8.711, 5.695], [1.1, 5.404, 4.258], [8.15, 8.522, 6.217], [6.325, 7.159, 9.225], [6.802, 7.525, 1.173], [5.299, 3.24, 2.611], [3.11, 7.177, 4.702], [3.301, 10.167, 6.421], [2.502, 4.935, 9.182], [0.811, 7.664, 2.906], [8.219, 2.24, 6.945], [4.722, 3.906, 8.04], [7.154, 4.454, 8.571], [6.193, 0.464, 5.172], [4.119, 6.538, 7.518], [9.5, 0.857, 1.494], [1.948, 2.034, 2.895], [6.016, 9.522, 7.775], [7.363, 7.205, 4.31], [8.926, 5.337, 5.316], [4.076, 1.088, 2.309], [7.061, 1.643, 9.101], [3.132, 7.384, 0.013], [4.753, 2.265, 10.257], [0.821, 10.12, 3.244], [8.853, 6.638, 7.805], [3.071, 9.373, 3.537], [5.251, 8.545, 5.308], [9.156, 6.026, 2.224], [1.424, 5.367, 1.401], [6.458, 6.311, 6.716], [4.558, 6.767, 2.388]], "Ti": [[8.514, 1.425, 0.051], [4.924, 6.791, 5.863], [5.666, 5.599, 8.578], [7.358, 1.913, 5.321], [2.188, 0.121, 7.708], [3.251, 3.115, 9.506], [5.067, 7.123, 0.543], [3.958, 2.778, 6.623], [6.579, 2.836, 7.834]], "Zr": [[5.532, 0.313, 9.427], [7.693, 8.465, 8.367], [7.318, 9.276, 4.385], [0.196, 4.809, 6.02], [8.336, 4.018, 2.398]]}}, "run_times": ["melt and quench on the learned potential PET-MAD-S 1.6, 6 runs (97 to 102 atoms): 3,763 to 6,935 s each on 4 vCPUs (AMD EPYC, Intel Xeon).", "r²SCAN+rVV10 relaxation in VASP, 6 runs (97 to 102 atoms): 275 to 1,295 s each on 16 vCPUs (AMD EPYC, Intel Xeon).", "r²SCAN response to a field in VASP, 4 runs (100 to 102 atoms): 735 to 1,554 s each on 16 vCPUs (AMD EPYC, Intel Xeon).", "r²SCAN+rVV10 force constants in VASP, 4 runs (100 to 102 atoms): 442 to 981 s each on 16 vCPUs (AMD EPYC, Intel Xeon).", "r²SCAN+rVV10 elastic constants in VASP, 6 runs (97 to 102 atoms): 820 to 1,213 s each on 16 vCPUs (AMD EPYC, Intel Xeon).", "HSE06 levels in VASP, 4 runs (100 to 102 atoms): 137 to 221 s each on 16 vCPUs (AMD EPYC, Intel Xeon).", "r²SCAN optical spectrum in VASP, 4 runs (100 to 102 atoms): 489 to 627 s each on 16 vCPUs (AMD EPYC, Intel Xeon).", "r²SCAN response to a field in VASP (again, by damped steps, as the Born charges had missed their sum rule) (102 atoms): 1,327 s on 16 vCPUs (Intel Xeon)."]}